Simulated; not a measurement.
{"formula": "BiMn6O8(PO4)", "space_group": "F-43m", "property": "magnetic moments under pressure", "method": {"name": "r²SCAN+U (U = 1.7 eV on Mn), from cells of slightly less and more volume with the shape and atoms relaxed, at 0 K", "program": "dft", "known_error": "In our tests of r²SCAN on three strongly magnetic metals, the net moment's fall with pressure was within 12% of the measured one in two of them, but three times too small in YFe₂, and in 29 crystals whose d ln m/d ln V was 1 or more, another meta-GGA found no magnetic order in half, and typically differed by a factor of two in the rest."}, "notes": ["The values leave out spin–orbit coupling.", "The remaining notes are on the crystal's structure and ground state.", "r²SCAN+U can choose the wrong magnetic order, or give one to a crystal that really has none."], "caution": "Some of these results are doubtful; see the notes after them.", "values": {"log_moment_slope_with_log_volume": 0.25, "hydrostatic_bulk_modulus_GPa": 161}, "structure": {"cell": {"a": 9.706}, "sites": [["Bi", "4a", 0, 0, 0], ["Mn", "24g", 0.0034, 0.25, 0.25], ["P", "4b", 0.5, 0.5, 0.5], ["O", "16e", 0.1432, 0.1432, 0.1432], ["O", "16e", 0.4088, 0.4088, 0.4088], ["O", "16e", 0.8536, 0.8536, 0.8536]], "relaxed_in": "r²SCAN+U (U = 1.7 eV on Mn)", "starting_structure": "a calculated one from the Materials Project"}, "ground_state": {"method": "r²SCAN+U", "program": "dft", "energy_above_hull_meV_per_atom": 27, "magnetic_order": "ferromagnetic", "kind_of_order_is_decided_in_this_method": false}, "notes_on_the_results": {"notes": ["With 2% less and more volume (steps of 0.02 in ln V), and the shape and atoms relaxed, in the same magnetic order, the pressure changes by +3.38 and −3.08 GPa, which is a bulk modulus of 161 GPa.", "The integral of the spin density's size, which is 1.37 μB per atom, changes by −0.49% when squeezed and by +0.52% when stretched, so d ln m/d ln V is 0.25. The net moment doesn't change.", "Its elastic constants didn't settle whether the structure is mechanically stable, and these results are for it with its symmetry kept.", "The remaining notes are on the crystal's structure and ground state.", "The gap depends on the magnetic order: on the k-points of the final runs in r²SCAN+U, an order with opposed spins at +10.3 meV per Mn has a gap of about 0.4 eV, where the given order has none.", "The crystal comes out as a metal with its U, which suits insulators: a U favours moments, and an order of charges or orbitals that would open a gap can be missed."]}, "run_times": {"this_property": ["r²SCAN+U relaxation in a fixed cell, 3 runs (20 atoms, 7×7×7 k-mesh, spin-polarised): from 25 s (2 steps) to 39 s (4 steps) on 16 vCPUs (AMD EPYC), summing to 89 s."]}}